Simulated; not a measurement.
{"formula": "KYP2O7", "space_group": "P2_1/c", "property": "phonon spectrum", "method": {"name": "harmonic phonons by finite displacements in r²SCAN", "program": "The DFT code for the forces and phonopy 4.13 for the interpolation, with our own scripts for the force constants and sums", "known_error": "In our tests of r²SCAN on insulators without moments, the highest optical frequency at Γ, without any longitudinal shift, was typically 1.3% from the measured one (91 crystals) and the entropy at 298 K 1.2% (62), with nine in ten within about 6 and 4%, but one soft polar mode was 30% too low."}, "notes": ["The force constants are from frozen waves at 8 distinct wavevectors, on a superlattice that is at least 15 Å across.", "The LO–TO splitting is from Born charges and ε∞ found by perturbation theory with r²SCAN.", "The optical frequencies at Γ are without the shift of the longitudinal modes.", "The sums over the modes are given whether or not the crystal survives to each temperature, and leave out anharmonicity and thermal expansion.", "An instability between the calculated wavevectors could be missed, as could a weak one to a uniform strain.", "The Debye temperature is that of a Debye spectrum with the same mean frequency, and can lie far from the usual one, which rests on the sound waves.", "The dispersion's lines are in the reciprocal axes of the conventional cell, and run from Γ up to the wave that doubles the primitive cell. A point with * is interpolated, which is least sure for the lowest branches, and can make a real mode imaginary. At ζ = 0 the longitudinal modes have their shift for that direction. Only the lowest and the highest modes are listed, and … stands for the rest.", "Wavevectors q are in the reciprocal axes of the conventional cell.", "The remaining notes are on the crystal's structure and ground state.", "The gap in r²SCAN is typically 20 to 30% too narrow, by our tests."], "values": {"has_imaginary_modes": false, "highest_frequency_cm-1": 1231, "optical_frequencies_at_gamma_cm-1": [44, 48, 49, 49, 59, 62, 66, 72, 77, 77, 80, 85, 91, 94, 96, 96, 97, 106, 107, 110, 112, 113, 118, 123, 133, 136, 137, 141, 141, 143, 147, 154, 159, 161, 163, 174, 177, 179, 181, 186, 188, 189, 218, 226, 231, 238, 243, 243, 244, 246, 252, 252, 263, 294, 297, 297, 303, 311, 311, 319, 320, 326, 328, 330, 331, 373, 378, 385, 389, 420, 421, 423, 428, 461, 462, 467, 469, 492, 494, 502, 510, 536, 537, 537, 539, 564, 566, 569, 569, 572, 573, 573, 575, 623, 625, 626, 631, 743, 748, 748, 755, 907, 910, 910, 912, 1013, 1014, 1014, 1014, 1053, 1058, 1062, 1065, 1078, 1082, 1094, 1095, 1106, 1108, 1115, 1115, 1119, 1127, 1129, 1150, 1153, 1199, 1209, 1219], "highest_longitudinal_frequency_at_gamma_cm-1": 1231, "frequencies_at_zone_boundary_cm-1": {"q = (0, 0, 1/2)": [28, 28, 39, 39, 55, 55, 56, 56, 63, 63, 80, 80, 82, 82, 87, 87, 92, 92, 97, 97, 107, 107, 115, 115, 121, 121, 132, 132, 141, 141, 147, 147, 148, 148, 150, 150, 164, 164, 179, 179, 183, 183, 189, 189, 195, 195, 211, 211, 234, 234, 250, 250, 263, 263, 277, 277, 296, 296, 300, 300, 317, 317, 320, 320, 328, 328, 336, 336, 375, 375, 387, 387, 420, 420, 427, 427, 463, 463, 467, 467, 499, 499, 501, 501, 536, 536, 538, 538, 568, 568, 569, 569, 571, 571, 576, 576, 624, 624, 627, 627, 744, 744, 755, 755, 914, 914, 915, 915, 1013, 1013, 1015, 1015, 1059, 1059, 1064, 1064, 1081, 1081, 1093, 1093, 1106, 1106, 1113, 1113, 1122, 1122, 1137, 1137, 1216, 1216, 1226, 1226], "q = (0, 1/2, 0)": [32, 32, 50, 50, 53, 53, 60, 60, 66, 66, 73, 73, 82, 82, 89, 89, 101, 101, 103, 103, 107, 107, 113, 113, 116, 116, 126, 126, 134, 134, 141, 141, 146, 146, 154, 154, 160, 160, 165, 165, 176, 176, 190, 190, 203, 203, 220, 220, 239, 239, 247, 247, 255, 255, 264, 264, 299, 299, 303, 303, 315, 315, 324, 324, 327, 327, 342, 342, 382, 382, 390, 390, 422, 422, 425, 425, 462, 462, 468, 468, 493, 493, 506, 506, 537, 537, 538, 538, 567, 567, 569, 569, 573, 573, 574, 574, 624, 624, 629, 629, 747, 747, 752, 752, 909, 909, 911, 911, 1013, 1013, 1014, 1014, 1054, 1054, 1065, 1065, 1089, 1089, 1094, 1094, 1110, 1110, 1118, 1118, 1128, 1128, 1152, 1152, 1193, 1193, 1219, 1219], "q = (1/2, 0, 1/2)": [33, 33, 54, 54, 56, 56, 74, 74, 80, 80, 84, 84, 93, 93, 99, 99, 104, 104, 106, 106, 110, 110, 114, 114, 123, 123, 128, 128, 131, 131, 138, 138, 141, 141, 158, 158, 166, 166, 168, 168, 181, 181, 185, 185, 189, 189, 195, 195, 232, 232, 245, 245, 251, 251, 268, 268, 300, 300, 301, 301, 321, 321, 327, 327, 335, 335, 337, 337, 374, 374, 385, 385, 420, 420, 423, 423, 462, 462, 465, 465, 494, 494, 506, 506, 542, 542, 552, 552, 565, 565, 569, 569, 579, 579, 583, 583, 623, 623, 628, 628, 742, 742, 751, 751, 914, 914, 948, 948, 1013, 1013, 1016, 1016, 1056, 1056, 1062, 1062, 1081, 1081, 1102, 1102, 1106, 1106, 1116, 1116, 1126, 1126, 1133, 1133, 1190, 1190, 1221, 1221], "q = (1/2, 0, 0)": [37, 46, 46, 47, 53, 57, 66, 70, 76, 76, 80, 82, 91, 92, 93, 95, 95, 98, 98, 104, 105, 106, 110, 114, 116, 120, 121, 123, 134, 136, 137, 138, 141, 150, 155, 155, 159, 163, 165, 173, 181, 183, 186, 191, 195, 200, 208, 218, 237, 240, 241, 244, 247, 253, 256, 256, 298, 301, 301, 306, 312, 318, 321, 322, 329, 332, 332, 341, 373, 379, 381, 393, 418, 421, 422, 423, 459, 462, 466, 467, 498, 499, 503, 504, 541, 544, 545, 552, 566, 567, 570, 570, 576, 578, 585, 586, 623, 627, 629, 630, 741, 742, 749, 753, 916, 918, 931, 934, 1013, 1014, 1015, 1015, 1054, 1058, 1061, 1062, 1079, 1083, 1098, 1103, 1107, 1112, 1112, 1112, 1126, 1132, 1149, 1150, 1166, 1205, 1210, 1211], "q = (1/2, 1/2, 1/2)": [37, 37, 52, 52, 59, 59, 61, 61, 67, 67, 78, 78, 94, 94, 96, 96, 102, 102, 102, 102, 107, 107, 112, 112, 122, 122, 134, 134, 137, 137, 143, 143, 148, 148, 153, 153, 167, 167, 172, 172, 180, 180, 180, 180, 197, 197, 201, 201, 238, 238, 239, 239, 261, 261, 263, 263, 297, 297, 297, 297, 320, 320, 321, 321, 334, 334, 337, 337, 381, 381, 381, 381, 421, 421, 423, 423, 462, 462, 465, 465, 494, 494, 506, 506, 543, 543, 548, 548, 567, 567, 570, 570, 575, 575, 584, 584, 623, 623, 628, 628, 742, 742, 751, 751, 915, 915, 942, 942, 1013, 1013, 1015, 1015, 1058, 1058, 1063, 1063, 1090, 1090, 1093, 1093, 1108, 1108, 1117, 1117, 1126, 1126, 1132, 1132, 1192, 1192, 1220, 1220], "q = (1/2, 1/2, 0)": [39, 39, 44, 44, 53, 53, 60, 60, 68, 68, 76, 76, 89, 89, 95, 95, 98, 98, 102, 102, 108, 108, 111, 111, 114, 114, 122, 122, 128, 128, 140, 140, 150, 150, 156, 156, 168, 168, 175, 175, 178, 178, 182, 182, 215, 215, 221, 221, 238, 238, 240, 240, 250, 250, 252, 252, 296, 296, 300, 300, 315, 315, 321, 321, 331, 331, 332, 332, 378, 378, 388, 388, 419, 419, 422, 422, 461, 461, 467, 467, 498, 498, 504, 504, 544, 544, 546, 546, 567, 567, 569, 569, 577, 577, 586, 586, 626, 626, 629, 629, 741, 741, 751, 751, 919, 919, 926, 926, 1014, 1014, 1015, 1015, 1057, 1057, 1063, 1063, 1089, 1089, 1092, 1092, 1108, 1108, 1115, 1115, 1129, 1129, 1150, 1150, 1182, 1182, 1214, 1214], "q = (0, 1/2, 1/2)": [39, 39, 51, 51, 59, 59, 65, 65, 68, 68, 76, 76, 86, 86, 87, 87, 102, 102, 106, 106, 112, 112, 115, 115, 119, 119, 129, 129, 135, 135, 142, 142, 143, 143, 150, 150, 162, 162, 167, 167, 185, 185, 192, 192, 192, 192, 198, 198, 238, 238, 248, 248, 263, 263, 273, 273, 301, 301, 302, 302, 320, 320, 327, 327, 332, 332, 334, 334, 381, 381, 383, 383, 422, 422, 426, 426, 465, 465, 466, 466, 500, 500, 500, 500, 536, 536, 537, 537, 565, 565, 569, 569, 573, 573, 575, 575, 625, 625, 625, 625, 746, 746, 754, 754, 914, 914, 915, 915, 1013, 1013, 1014, 1014, 1056, 1056, 1065, 1065, 1088, 1088, 1090, 1090, 1108, 1108, 1113, 1113, 1122, 1122, 1137, 1137, 1216, 1216, 1224, 1224]}, "dispersion_cm-1": {"(ζ, 0, 0)": {"ζ = 0": [0, 0, 0, 44, 48, 49, 49, 62, 64, 66, 72, 77, 77, 80, 85, 91, 94, "…", 1153, 1162, 1209, 1213, 1219], "ζ = 1/4*": [20, 39, 44, 44, 53, 55, 57, 58, 66, 72, 76, 79, 81, 88, 90, "…", 1151, 1164, 1209, 1209, 1215], "ζ = 1/2": [37, 46, 46, 47, 53, 57, 65, 70, 76, 76, 80, 82, 91, 92, 93, "…", 1150, 1166, 1205, 1210, 1211]}, "(0, ζ, 0)": {"ζ = 0": [0, 0, 0, 44, 48, 49, 59, 59, 62, 66, 72, 77, 77, 84, 85, 91, 95, 96, "…", 1153, 1186, 1199, 1218, 1219], "ζ = 1/4*": [16, 30, 37, 47, 47, 54, 57, 61, 62, 72, 72, 73, 76, 85, 89, "…", 1153, 1188, 1197, 1218, 1219], "ζ = 1/2": [32, 32, 50, 50, 53, 53, 60, 60, 66, 66, 73, 73, 82, 82, 89, 89, 101, 101, 103, 103, 107, 107, 113, 113, 116, 116, 126, 126, 134, 134, "…", 1118, 1118, 1128, 1128, 1152, 1152, 1193, 1193, 1219, 1219]}, "(0, 0, ζ)": {"ζ = 0": [0, 0, 0, 44, 48, 49, 49, 61, 62, 66, 72, 77, 77, 80, 85, 91, 94, "…", 1153, 1198, 1209, 1219, 1231], "ζ = 1/4*": [17, 19, 38, 45, 49, 51, 54, 60, 60, 68, 69, 74, 77, 83, 86, "…", 1145, 1206, 1215, 1220, 1230], "ζ = 1/2": [28, 28, 39, 39, 55, 55, 56, 56, 63, 63, 80, 80, 82, 82, 87, 87, 91, 91, 97, 97, 107, 107, 115, 115, 121, 121, 132, 132, 141, 141, "…", 1113, 1113, 1122, 1122, 1137, 1137, 1216, 1216, 1226, 1226]}}, "density_of_states": {"bin_width_cm-1": 100, "percent_of_modes": [14, 21, 10, 10, 8, 11, 3, 3, 0, 3, 9, 7, 2]}, "mean_frequency_cm-1": 462, "mean_frequency_by_element_cm-1": {"K": 96, "Y": 193, "P": 644, "O": 501}, "debye_temperature_of_the_mean_frequency_K": 887, "widest_gap_cm-1": 152, "branch_groups": [{"branches": 68, "range_cm-1": [0, 353], "kinetic_energy_percent": {"O": 55, "K": 18, "Y": 17, "P": 10}}, {"branches": 4, "range_cm-1": [373, 394], "kinetic_energy_percent": {"O": 84, "P": 11}}, {"branches": 4, "range_cm-1": [418, 428], "kinetic_energy_percent": {"O": 95}}, {"branches": 4, "range_cm-1": [459, 469], "kinetic_energy_percent": {"O": 85, "P": 14}}, {"branches": 4, "range_cm-1": [492, 510], "kinetic_energy_percent": {"O": 72, "P": 27}}, {"branches": 4, "range_cm-1": [535, 555], "kinetic_energy_percent": {"O": 62, "P": 37}}, {"branches": 8, "range_cm-1": [563, 601], "kinetic_energy_percent": {"O": 74, "P": 24}}, {"branches": 4, "range_cm-1": [622, 631], "kinetic_energy_percent": {"O": 76, "P": 23}}, {"branches": 4, "range_cm-1": [741, 755], "kinetic_energy_percent": {"O": 50, "P": 49}}, {"branches": 4, "range_cm-1": [907, 978], "kinetic_energy_percent": {"O": 77, "P": 23}}, {"branches": 4, "range_cm-1": [1012, 1016], "kinetic_energy_percent": {"O": 97}}, {"branches": 4, "range_cm-1": [1053, 1065], "kinetic_energy_percent": {"O": 79, "P": 21}}, {"branches": 16, "range_cm-1": [1078, 1231], "kinetic_energy_percent": {"O": 59, "P": 41}}], "zero_point_energy_meV_per_atom": 86.0, "vibrational_free_energy_meV_per_atom": {"50 K": 86, "100 K": 83, "200 K": 72, "298 K": 55, "600 K": -31, "1000 K": -197}, "vibrational_entropy_J_per_K_mol_atoms": {"50 K": 2.3, "100 K": 6.6, "200 K": 14.1, "298 K": 20.2, "600 K": 33.8, "1000 K": 45.4}, "isochoric_heat_capacity_J_per_K_mol_atoms": {"50 K": 4.1, "100 K": 8.4, "200 K": 13.6, "298 K": 16.8, "600 K": 21.7, "1000 K": 23.6}, "isochoric_specific_heat_at_298_K_J_per_g_K": 0.613, "mean_on_site_force_constant_N_per_m": {"K": 26, "Y": 259, "P": 1033, "O": 355}, "rms_displacement_along_one_axis_at_298_K_Å": {"K": 0.178, "Y": 0.089, "P": 0.096, "O": 0.133}, "rms_displacement_along_one_axis_at_0_K_Å": {"K": 0.072, "Y": 0.038, "P": 0.044, "O": 0.066}, "rms_displacement_by_axis_at_298_K_Å": {"K": {"a": 0.17, "b": 0.21, "c": 0.159}, "Y": {"a": 0.092, "b": 0.078, "c": 0.094}, "P": {"a": 0.099, "b": 0.091, "c": 0.098}, "O": {"a": 0.13, "b": 0.129, "c": 0.139}}}, "structure": {"cell": {"a": 7.596, "b": 10.992, "c": 8.632, "beta": 107.6}, "sites": [["K", "4e", 0.1715, 0.1799, 0.0739], ["Y", "4e", 0.231, 0.5933, 0.2502], ["P", "4e", 0.1278, 0.6052, 0.8088], ["P", "4e", 0.4448, 0.6455, 0.6937], ["O", "4e", 0.0128, 0.5042, 0.7052], ["O", "4e", 0.0676, 0.7302, 0.7348], ["O", "4e", 0.128, 0.5982, 0.983], ["O", "4e", 0.334, 0.6152, 0.5205], ["O", "4e", 0.3376, 0.582, 0.8093], ["O", "4e", 0.365, 0.0876, 0.7553], ["O", "4e", 0.4584, 0.7196, 0.2341]], "relaxed_in": "r²SCAN", "starting_structure": "a calculated one from the Materials Project"}, "ground_state": {"method": "r²SCAN", "program": "dft", "energy_above_hull_meV_per_atom": 10, "magnetic_order": "none"}, "notes_on_the_results": {"notes": ["The zone's boundary is listed only where a wave doubles the cell. The softest mode there has 43% of its kinetic energy on O, 25% on Y, 17% on P and 16% on K. O moves furthest."]}, "run_times": {"this_property": ["r²SCAN single point, 300 runs: from 12 s (44 atoms, 32 k-points) to 2.1 min (88 atoms, 16 k-points) on 16 vCPUs, summing to 5.3 h.", "r²SCAN DFPT permittivity and Born charges with their ground state (44 atoms, 20 k-points, further k-points of its own for the field's response): 60 s on 16 vCPUs (Intel Xeon).", "phonopy, phonon spectrum and thermal properties from given force constants (44 atoms): 12 s on 4 vCPUs (AMD EPYC).", "phonopy, phonon density of states from given force constants (44 atoms): 4 s on 4 vCPUs (AMD EPYC).", "phonopy, phonon dispersion from given force constants (44 atoms): 2 s on 4 vCPUs (AMD EPYC).", "Together these used 85 vCPU-hours."]}}